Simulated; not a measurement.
{"formula": "SrBi2Mo4O16", "space_group": "C2/c", "property": "relaxed structure and formation energy", "method": {"name": "r²SCAN", "program": "dft", "known_error": "On oxides and halides in our tests, it missed measured formation enthalpies by 0.07 eV per atom and volumes by 1% on average. Its competing phases and elements may have used any of our builds. Put on one zero, their energies agreed within 0.13 meV per atom in nine of ten, but about one magnetic run in fifty ended in another state."}, "notes": ["A learned potential took the relaxation's first steps, and DFT finished it. No distortion of lower symmetry was looked for, except any that an order of spins or orbitals brings, so the crystal may be unstable against one.", "The values with spin–orbit coupling rest on a further run, with no atom moved. All the others leave it out. In our tests on four compounds of Pb, formation energies lay 0.12 eV per atom below measured enthalpies on average without the coupling, and 0.03 below with it.", "The hull is built from a list of measured and predicted phases of these elements, in the same method. Most of those were relaxed by a learned potential and then loosely by DFT, which in a few left the potential's cell as it was.", "In our tests the cohesive energies of 22 transition metals missed by 0.4 eV per atom on average, and a compound carries its elements' errors in proportion.", "Without spin–orbit coupling, which lowers free atoms of Tl, Pb, Bi and Po, the cohesive energy is too high.", "A label such as Mo1 counts that element's sites, in the structure's order.", "The formation energy is relative to fcc Sr (ferromagnetic in r²SCAN, unlike the real metal; the moments lower that metal by about 8 meV per Sr atom), rhombohedral Bi, bcc Mo and O₂ molecules.", "Our list of phases has no other structure of this formula, so none was compared.", "With spin–orbit coupling a gap in r²SCAN is usually too narrow, so it needn't be nearer the real one than the gap without."], "caution": "Some of these results are doubtful; see the notes after them.", "values": {"formation_energy_eV_per_atom": -2.129, "energy_above_hull_meV_per_atom": 5, "cohesive_energy_eV_per_atom": 5.36, "band_gap_eV": 3.16, "gap_is_direct": true, "least_direct_gap_eV": 3.16, "density_g_per_cm3": 5.92, "volume_Å3_per_atom": 13.97, "magnetic_order": "none", "formation_energy_with_spin_orbit_eV_per_atom": -2.08, "band_gap_with_spin_orbit_eV": 2.93, "least_direct_gap_with_spin_orbit_eV": 2.93, "dimensions_of_bonding": 3, "is_polar": false, "nearest_neighbours_Å": {"Mo–O": 1.71, "Bi–O": 2.27, "Sr–O": 2.6}, "neighbours": {"Sr": "10 O at 2.60 to 2.99 Å", "Bi": "8 O at 2.27 to 2.64 Å [BiO₈ triangular dodecahedron]", "Mo1 and Mo2": "4 O at 1.71 to 1.83 Å [MoO₄ tetrahedron, angles 105 to 116°]", "O1, O2 and O5": "1 Mo at 1.71 to 1.74 Å and 1 Sr at 2.60 to 2.83 Å", "O3 and O7": "1 Mo at 1.80 to 1.82 Å and 2 Bi at 2.42 to 2.62 Å", "O4": "1 Mo at 1.83 Å and 2 Bi at 2.35 and 2.64 Å", "O6 and O8": "1 Mo at 1.79 to 1.83 Å, 1 Bi at 2.27 to 2.34 Å (Mo–O–Bi 123 to 136°) and 1 Sr at 2.87 to 2.99 Å"}, "shortest_distances_of_other_pairs_Å": {"Mo–Mo": 3.56, "Bi–Mo": 3.61, "Bi–Bi": 3.97}, "lowest_mixture_of_other_formulas": [{"formula": "Bi2Mo3O12", "space_group": "P2_1/c", "share_of_atoms": 0.739, "formation_energy_eV_per_atom": -1.909, "structure_is_from": "the Materials Project"}, {"formula": "SrMoO4", "space_group": "I4_1/a", "share_of_atoms": 0.261, "formation_energy_eV_per_atom": -2.772, "structure_is_from": "the Materials Project"}], "energy_above_that_mixture_meV_per_atom": 5}, "structure": {"cell": {"a": 5.295, "b": 12.699, "c": 19.122, "beta": 90.93}, "sites": [["Sr", "4e", 0, 0.0288, 0.25], ["Bi", "8f", 0.0021, 0.1481, 0.4604], ["Mo", "8f", 0.0066, 0.2627, 0.8431], ["Mo", "8f", 0.0124, 0.4419, 0.0948], ["O", "8f", 0.1221, 0.141, 0.8183], ["O", "8f", 0.1286, 0.4198, 0.3267], ["O", "8f", 0.1466, 0.3272, 0.0517], ["O", "8f", 0.1588, 0.2462, 0.5745], ["O", "8f", 0.2145, 0.3103, 0.7172], ["O", "8f", 0.2333, 0.1456, 0.1398], ["O", "8f", 0.2371, 0.4859, 0.4635], ["O", "8f", 0.2451, 0.4581, 0.6096]], "relaxed_in": "r²SCAN", "before_relaxation": {"source": "a guess, made by putting other elements into another crystal's structure, and relaxing or resizing it with learned potentials", "space_group": "C2/c", "cell": {"a": 5.289, "b": 12.703, "c": 19.296, "beta": 91.5}, "sites": [["Sr", "4e", 0, 0.0269, 0.25], ["Bi", "8f", 0.003, 0.147, 0.4602], ["Mo", "8f", 0.0037, 0.2632, 0.8442], ["Mo", "8f", 0.0141, 0.441, 0.0949], ["O", "8f", 0.1176, 0.1415, 0.8189], ["O", "8f", 0.1226, 0.4196, 0.3267], ["O", "8f", 0.146, 0.3268, 0.0518], ["O", "8f", 0.1614, 0.2468, 0.5745], ["O", "8f", 0.2151, 0.3127, 0.716], ["O", "8f", 0.2343, 0.1455, 0.1394], ["O", "8f", 0.2376, 0.4852, 0.4629], ["O", "8f", 0.2497, 0.4593, 0.6084]]}}, "notes_on_the_results": {"notes": ["Through its 10 O, Sr shares edges with 2 Bi, and corners with 10 Mo. Through its 8 O, Bi shares edges with 1 Sr and 3 Bi, and corners with 8 Mo. Through its 4 O, Mo1 shares corners with 3 Sr and 3 Bi. Through its 4 O, Mo2 shares corners with 2 Sr and 5 Bi.", "The relaxed crystal is itself among the listed phases, one built by analogy with a form of BaBi₂Mo₄O₁₆.", "No moments survive from a start with parallel spins.", "The band gap is direct, at a point near k = (0.41, 0.02, 0.24). Here k is in the reciprocal axes of the conventional cell.", "Its band edges weren't searched for again with spin–orbit coupling, so its gap with that may be too wide.", "Without spin–orbit coupling, a wide gap in r²SCAN of an oxide of Bi is typically within about 10% of the measured edge of absorption."]}, "run_times": {"relaxation_and_ground_state": ["The learned potential PET-MAD, first guess at the structure, which DFT may not use (46 atoms): 17 s on 4 vCPUs (AMD EPYC).", "r²SCAN single point (46 atoms, 24 k-points, spin-polarised): 22 s on 16 vCPUs (AMD EPYC).", "r²SCAN single point (46 atoms, 12 k-points): 28 s on 4 vCPUs (AMD EPYC).", "r²SCAN relaxation, 2 runs (46 atoms): 23 s (75 k-points, 2 steps) and 34 s (24 k-points, 8 steps) on 16 vCPUs (AMD EPYC).", "r²SCAN single point with band energies, 3 runs (46 atoms, 24 k-points): from 22 s (bands at 36 k-points) to 28 s (bands at 45 k-points) on 16 vCPUs (AMD EPYC), summing to 72 s.", "r²SCAN+SOC single point with band energies (46 atoms, 12 k-points, bands at 12 k-points): 48 s on 16 vCPUs (AMD EPYC).", "Together these used 56 vCPU-minutes."]}}